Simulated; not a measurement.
{"formula": "TaV2Se2S4", "space_group": "P3m1", "property": "plasma frequency and Fermi velocity", "method": {"name": "r²SCAN+rVV10", "program": "The DFT code and BoltzTraP2 26.3.1", "known_error": "In our tests on 28 metals, its plasma frequencies missed the measured ones by 13% in the median and were mostly too high, most of all in the magnets Fe and FeSn, at 1.7 and 2.6 times the measured."}, "notes": ["BoltzTraP2 interpolated the bands from 969 irreducible k-points. The sums over the Fermi surface are at 300 K, without spin–orbit coupling. The plasma frequency is Drude's, unscreened. All electrons are taken to have one mean free path λ, which isn't calculated. Correlations that make electrons heavier are left out.", "These are the figures of the magnetic order that is given, and can change much with that order.", "The remaining notes are on the crystal's structure and ground state.", "Without a U, r²SCAN+rVV10 can turn an insulating sulfide or selenide with moments into a metal, as r²SCAN did GaV₄S₈ in our tests, though most such metals had no gap in HSE06 either.", "r²SCAN+rVV10 can give a metal moments that are too large, or that the real one lacks, and can choose the wrong order."], "caution": "Some of these results are doubtful; see the notes after them.", "values": {"plasma_frequency_eV": 1.47, "rms_fermi_velocity_1e5_m_per_s": 2.87, "resistivity_times_mean_free_path_1e-16_ohm_m2": 68.4, "lowest_plasma_frequency_eV": 0.18, "highest_plasma_frequency_eV": 1.79, "resistivity_times_mean_free_path_along_best_axis_1e-16_ohm_m2": 45.8, "resistivity_times_mean_free_path_along_worst_axis_1e-16_ohm_m2": null, "spin_polarisation_of_current_percent": -18}, "structure": {"cell": {"a": 3.285, "c": 19.097}, "sites": [["Ta", "1a", 0, 0, 0], ["V", "1a", 0, 0, 0.3573], ["V", "1b", "1/3", "2/3", 0.6709], ["Se", "1b", "1/3", "2/3", 0.0903], ["Se", "1b", "1/3", "2/3", 0.9098], ["S", "1a", 0, 0, 0.5948], ["S", "1a", 0, 0, 0.7471], ["S", "1b", "1/3", "2/3", 0.2811], ["S", "1b", "1/3", "2/3", 0.4335]], "relaxed_in": "r²SCAN+rVV10", "starting_structure": "a calculated one from the Alexandria database"}, "ground_state": {"method": "r²SCAN+rVV10", "program": "dft", "energy_above_hull_meV_per_atom": 114, "magnetic_order": "ferrimagnetic", "kind_of_order_is_decided_in_this_method": false}, "notes_on_the_results": {"notes": ["The plasma frequency is 1.79 eV in the ab plane and 0.18 along c, with a root mean square of 1.47.", "The resistivity times λ is 45.8 × 10⁻¹⁶ Ω m² in the ab plane and 4900 along c, with a harmonic mean of 68.4. A product of over 999 isn't given as a value, since it is only rough, and the k-mesh's noise can make it far too low.", "The mean plasma frequency is 0.94 eV for the majority spin and 1.12 eV for the minority spin, which add in squares. In these sums the two spins have 0.09 and 0.11 states per eV and atom, with root-mean-square velocities of 2.68 and 3.02 × 10⁵ m/s. With one relaxation time, the current's spin polarisation is 18%, in favour of the minority spin.", "A plasma frequency under 0.2 eV may be mostly the k-mesh's noise.", "In this method it has few carriers, whose number rests on a slight overlap of the bands, so these figures are only rough.", "The remaining notes are on the crystal's structure and ground state.", "The magnetic order is undecided, since the lowest states are too close to rank with confidence.", "Spin–orbit coupling takes the ground state's density of states at the Fermi level from 0.20 to 0.26 per eV per atom."]}, "run_times": {"this_property": ["r²SCAN+rVV10 single point with band energies, 8 runs (9 atoms, 900 k-points, spin-polarised): from 20 s (bands at 54 k-points) to 99 s (bands at 320 k-points) on 16 vCPUs, summing to 7.7 min.", "BoltzTraP2, band interpolation and Boltzmann transport, 4 runs (9 atoms, 11 bands): from 4 s (54 irreducible k-points) to 8 s (969 irreducible k-points) on 4 vCPUs (Intel Xeon), summing to 21 s.", "Together these used 2.1 vCPU-hours."]}}